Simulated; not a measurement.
{"formula": "MnSc2NpO8", "space_group": "Cmmm", "property": "Mössbauer parameters", "of": {"nucleus": "237Np"}, "method": {"name": "r²SCAN", "program": "dft", "known_error": "In our tests its isomer shifts missed 6 measured ones by 6 mm/s on average, of a range of 92."}, "notes": ["The parameters are for atoms at rest. They are calculated with harder PAW data than usual. Velocities are for the γ ray of 59.54 keV. They are calculated without the U, on the structure and in the magnetic order that r²SCAN+U gave. The coupling is eQVzz, for the ground level's tabulated quadrupole moment Q of +3886 mb (Stone, IAEA, INDC(NDS)-0833, 2021).", "The isomer shift is against NpAl₂, from the density at the nucleus by a straight line that is fitted to the measured shifts of 6 sites. So few sites, of which only one is in a metal, make the known error itself unsure. The one of Np(VI) was missed by 16 mm/s when it was left out of the fit. We haven't compared this nucleus's calculated couplings with measured ones.", "Spin–orbit coupling is left out, which can move the gradients at and beside Np. In our tests it moved some heavy elements' by next to nothing, and Bi's in Bi₂Se₃ by over half.", "The gradients are those of the magnetic state, whose order, uneven filling of the orbitals or slight distortion can give a site a gradient or an asymmetry that the structure's symmetry forbids.", "The line was fitted to shifts from −57 to +35 mm/s, so one outside that range may be further off.", "The remaining notes are on the crystal's structure and ground state.", "The ground state's moments on neptunium are the spins alone, without the orbital moments that spin–orbit coupling brings. The real moments on neptunium, and their order, may be quite different, or they may vanish.", "In our tests on oxides, the gap in r²SCAN with a U missed measured ones by 0.5 eV on average, and was about as often too wide as too narrow.", "r²SCAN+U can choose the wrong magnetic order, or give one to a crystal that really has none."], "caution": "The crystal's structure or ground state is in some doubt; see the notes after the results.", "values": {"sites": {"Np": {"isomer_shift_mm_per_s": -60, "quadrupole_coupling_mm_per_s": null}}}, "structure": {"cell": {"a": 6.588, "b": 6.821, "c": 6.316}, "sites": [["Mn", "2a", 0, 0, 0], ["Sc", "4l", 0, 0.5, 0.2321], ["Np", "2d", 0, 0, 0.5], ["O", "4g", 0.2873, 0, 0], ["O", "4h", 0.3037, 0, 0.5], ["O", "8n", 0, 0.1853, 0.2342]], "relaxed_in": "r²SCAN+U (U = 1.7 eV on Mn and 1 eV on Np)", "starting_structure": "a calculated one from the Alexandria database"}, "ground_state": {"method": "r²SCAN+U", "program": "dft", "energy_above_hull_meV_per_atom": 60, "magnetic_order": "antiferromagnetic"}, "notes_on_the_results": {"notes": ["At Np the calculation gives a quadrupole coupling eQVzz of +141.09 mm/s, from Vzz = +72.1 along b and η = 0.69, with Vzz in 10²¹ V/m².", "No quadrupole coupling is given as a value, since the f shell may be partly filled, and this calculation can't be relied on for which of its orbitals are filled.", "No hyperfine field is given, since at Np it usually comes mostly from the 5f electrons' orbital moment, which needs spin–orbit coupling.", "The remaining notes are on the crystal's structure and ground state.", "The electrons with a U may settle in several states, and this is the lowest that a search found in this cell."]}, "run_times": {"this_property": ["r²SCAN single point (24 atoms, 36 k-points, spin-polarised): 55 s on 4 vCPUs (Intel Xeon).", "r²SCAN single point (24 atoms, 140 k-points, spin-polarised): 41 s on 16 vCPUs (Intel Xeon).", "r²SCAN single point with electric field gradients (24 atoms, 140 k-points, spin-polarised, 800 eV cutoff): 67 s on 16 vCPUs (Intel Xeon).", "Together these used 32 vCPU-minutes."]}}